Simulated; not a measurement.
{"formula": "Cs2UCl5F", "space_group": "Cm", "property": "refractive index and optical absorption", "method": {"name": "r²SCAN+U by independent particles, moved to HSE06's gap, without excitons, local fields, phonons or spin–orbit coupling", "program": "dft", "known_error": "We have no test on magnets, and in our tests on 54 other crystals with direct gaps over 1.2 eV, it missed the refractive index measured below the gap by 3% on average."}, "notes": ["In a magnet one shift for all transitions is crude, and those within an ion's own shell, which colour many such crystals, are missing. With uranium, spin–orbit coupling could lower the edge by anything from almost nothing to about 1.2 eV, and no value from this spectrum is corrected for that. If p, d or f levels of uranium form a band edge, spin–orbit coupling mixes them, which can brighten a weak or forbidden transition, though not one that parity forbids, and can shrink the spread between polarisations. r²SCAN+U misplaces the f levels of uranium, so the transitions from or to them are unreliable.", "Spin–orbit coupling, which is left out, splits a partly filled f shell, and may change the gap and this spectrum markedly.", "The onsets share the error of HSE06's gap. We have no test on such magnets, and in our tests on four magnetic dioxides of actinides HSE06 missed the measured gap by 0.3 eV on average.", "Coordinates of k are in the reciprocal axes of the conventional cell.", "The remaining notes are on the crystal's structure and ground state.", "The ground state's moments on uranium are the spins alone, without the orbital moments that spin–orbit coupling brings. The real moments on uranium, and their order, may be quite different, or they may vanish.", "An order of f orbitals can distort a crystal far more here than it really does.", "In our tests on UO₂, CeO₂ and CeF₃, the gap in r²SCAN+U was about 1 to 3 eV too narrow (against the measured gaps in Chen and Kaltsoyannis, J. Phys. Chem. C 126, 11426, 2022; Lukens et al., Chemical Science, 2023; and Itoh et al., Journal of Luminescence, 2009).", "With spin–orbit coupling a gap in r²SCAN+U is usually too narrow, so it needn't be nearer the real one than the gap without.", "r²SCAN+U can choose the wrong magnetic order, or give one to a crystal that really has none."], "caution": "Some of these results are doubtful; see the notes after them.", "values": {"refractive_index_at_long_wavelengths": 1.64, "electronic_permittivity": 2.69, "refractive_index_at_589_nm": 1.66, "refractive_index_at_589_nm_by_polarisation": {"perpendicular to the bc plane": 1.65, "along b": 1.67, "along c": 1.67}, "birefringence_at_long_wavelengths": 0.018, "birefringence_at_589_nm": 0.019, "abbe_number": 41, "onset_of_direct_absorption_at_1_per_μm_eV": 5.31, "onset_above_band_gap_eV": 1.9, "onset_of_direct_absorption_at_10_per_μm_eV": 5.43, "direct_absorption_at_589_nm_per_μm": 0, "efficiency_of_an_ideal_solar_cell_0.5_μm_thick_by_direct_absorption_percent": 0.3}, "structure": {"cell": {"a": 12.783, "b": 7.663, "c": 7.822, "beta": 127.35}, "sites": [["Cs", "2a", 0, 0, 0], ["Cs", "2a", 0.4954, 0, 0.4543], ["U", "2a", 0.2459, 0, 0.7098], ["Cl", "2a", 0.5013, 0, 0.0041], ["Cl", "4b", 0.2253, 0.2411, 0.933], ["Cl", "4b", 0.2698, 0.2461, 0.4952], ["F", "2a", 0.0455, 0, 0.4556]], "relaxed_in": "r²SCAN+U (U = 1 eV on uranium)", "starting_structure": "a calculated one from the Alexandria database"}, "ground_state": {"method": "r²SCAN+U", "program": "dft", "energy_above_hull_meV_per_atom": 23, "magnetic_order": "ferromagnetic", "kind_of_order_is_decided_in_this_method": false}, "notes_on_the_results": {"notes": ["Every transition is moved up by 1.36 eV, which makes the least direct gap 3.44 eV, as in HSE06. The band gap in HSE06 is 3.41 eV, and without phonons nothing is absorbed between the two.", "The transition across r²SCAN+U's least direct gap, at the zone-boundary point k = (1, 0, 0), is forbidden or nearly so: its Kane energy 2|p|²/m is under 0.01 eV. No transition at that point up to 3.0 eV higher has a mean Kane energy of 1 eV.", "Direct absorption that is under 1 per μm, but can still matter in a thick piece, begins at the least direct gap of 3.44 eV.", "Some polarisation reaches 1 per μm at 4.52 eV, but from 4.55 to 5.29 eV none does, and only at 5.32 eV do they all. The first polarisation lies at 8° from c and the last at 8° from c, 16° apart. In between, the strongest absorption falls back to 0.00 per μm, at 4.70 eV.", "Up to 10 eV, the mean ε₂, smoothed by 0.1 eV, has peaks of 0.88 at 5.6 eV, 1.2 at 6.1 eV, 0.86 at 7.1 eV and 2.4 at 8.7 eV.", "A weaker band lies below the main absorption, and the onset at 1 per μm may be either's.", "The remaining notes are on the crystal's structure and ground state.", "The crystal's relaxation moved far from the starting structure.", "The crystal's relaxation began in space group I4mm with 9 atoms in the primitive cell, and didn't keep that symmetry.", "The magnetic order is undecided, since the lowest states are too close to rank with confidence. The spins lie 7.5 Å or more apart and hardly couple, so they would be paramagnetic at all but the lowest temperatures."]}, "run_times": {"this_property": ["HSE06 single point with band energies, 2 runs (9 atoms, 3×3×3 k-mesh, bands at 6 k-points, spin-polarised): 3.2 to 3.6 min each on 16 vCPUs (AMD EPYC).", "PBEsol+U single point, 2 runs (9 atoms, 2×2×2 k-mesh, spin-polarised): 11 to 76 s each on 4 vCPUs (Intel Xeon).", "PBEsol+U search for the lowest filling of the orbitals (9 atoms, 2×2×2 k-mesh, spin-polarised, light settings): 65 s on 4 vCPUs (Intel Xeon).", "r²SCAN+U single point with independent-particle optics, 2 runs (9 atoms, 144 k-points, spin-polarised): 69 s (1 k-point for the optics, 31 empty bands) and 9.5 min (65 empty bands, k·p interpolation between the k-points) on 16 vCPUs (Intel Xeon).", "Together these used 4.8 vCPU-hours."]}}